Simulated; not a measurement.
{"formula": "ZnNi(CN)4", "space_group": "P4_2/mcm", "property": "Bader charges", "method": {"name": "r²SCAN, with Bader's analysis of the density", "program": "our DFT code", "known_error": "In our tests on over 100 crystals, our DFT code's and VASP's mean charges of an element differed by 0.01 e in the median, and by about 0.3 e at most, in perchlorates, where our DFT code's match a calculation with all the electrons."}, "notes": ["A Bader charge is not an oxidation state: in a salt it's usually smaller, and in an alloy it also counts how the atoms share the space.", "Our own script averages the atoms' charges, and gives any maximum of the density on a bond between two like atoms of a non-metal or metalloid to those atoms.", "The remaining notes are on the crystal's structure and ground state.", "The gap in r²SCAN is typically 20 to 30% too narrow, by our tests."], "structure": {"cell": {"a": 5.231, "c": 12.982}, "sites": [["Zn", "2b", 0, 0, 0.25], ["Ni", "2c", 0.5, 0.5, 0], ["C", "8o", 0.3242, 0.3242, 0.0989], ["N", "8o", 0.2108, 0.2108, 0.1603]], "relaxed_in": "r²SCAN", "starting_structure": "a calculated one from the Open Quantum Materials Database"}, "values": {"mean_charges_e": {"Zn": 1.39, "Ni": 0.8, "C": 0.92, "N": -1.47}, "mean_basin_volumes_Å3": {"Zn": 11.7, "Ni": 14.5, "C": 12.5, "N": 22.6}}, "ground_state": {"method": "r²SCAN", "program": "our DFT code", "energy_above_hull_meV_per_atom": 239, "magnetic_order": "none"}, "notes_on_the_results": {"notes": ["The basins leave out 6% of the cell, where the density is under 0.001 electrons per bohr³."]}, "run_times": {"this_property": ["Our DFT code, r²SCAN single point with Bader charges (20 atoms, 100 k-points): 25 s on 4 vCPUs (AMD EPYC)."]}}